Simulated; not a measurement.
{"formula": "Cs2SnBr6", "space_group": "Fm-3m", "property": "relaxed structure and ground state", "method": {"name": "revPBE", "program": "dft", "in_general": "The crystal is relaxed with density functional theory in a plane-wave PAW code, using revPBE, a GGA functional, with spin. DFT starts from a learned potential's guess (PET-MAD or PET-OMat) where that lies near the starting structure, and from the starting structure too where the guess goes far. A few collinear magnetic orders are tried wherever a moment survives, and the relaxation keeps the starting symmetry unless such an order lowers it. All this is at 0 K, for perfectly ordered crystals, without zero-point energy, spin–orbit coupling, a Hubbard U or long-range dispersion forces."}, "structure": {"cell": {"a": 11.781}, "sites": [["Cs", "8c", 0.25, 0.25, 0.25], ["Sn", "4a", 0, 0, 0], ["Br", "24e", 0.2271, 0, 0]], "relaxed_in": "revPBE", "starting_structure": "a calculated one from the Materials Project", "before_relaxation": {"space_group": "Fm-3m", "cell": {"a": 10.986}, "sites": [["Cs", "8c", 0.25, 0.25, 0.25], ["Sn", "4a", 0, 0, 0], ["Br", "24e", 0.2394, 0, 0]]}}, "values": {"volume_Å3_per_atom": 45.42, "density_g_per_cm3": 3.51, "formation_energy_eV_per_atom": -1.252, "band_gap_eV": 1.7, "least_direct_gap_eV": 1.7, "magnetic_order": "none"}, "notes_on_the_results": {"notes": ["Relaxed Cs₂SnBr₆: space group Fm-3m, 9 atoms in the primitive cell, 45.42 Å³ per atom, 3.51 g/cm³", "Neighbours: Cs has 12 Br at 4.17 Å [CsBr₁₂ cuboctahedron]. Sn has 6 Br at 2.68 Å [SnBr₆ octahedron]. Br has 1 Sn at 2.68 Å and 4 Cs at 4.17 Å.", "Formation energy: −1.252 eV per atom, from bcc Cs (space group Im-3m), grey Sn (space group Fd-3m) and solid Br₂ (space group Cmce).", "Magnetism: no moments survive from a start with parallel spins.", "Band gap (revPBE): 1.70 eV, direct, at Γ."]}, "run_times": {"this_calculation": ["revPBE single point (9 atoms, 3×3×3 k-mesh, spin-polarised): 9 s on 4 vCPUs (AMD EPYC).", "revPBE relaxation, 3 runs (9 atoms): from 6 s (3×3×3 k-mesh, 2 steps) to 9 s (3×3×3 k-mesh, 7 steps) on 4 vCPUs, summing to 21 s.", "revPBE single point with band energies, 2 runs (9 atoms, 3×3×3 k-mesh): 4 s (bands at 2 k-points) and 5 s (bands at 22 k-points) on 4 vCPUs (AMD EPYC).", "Together these used 2.6 vCPU-minutes."]}}